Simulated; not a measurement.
{"title": "Diffusion of Rh through IrSi, by Ir vacancies", "series": ["Guests in IrSi, on the Ir site", "Rh in silicides, on a metal's site"], "method": "Plane-wave PAW DFT in our DFT code, in a neutral periodic cell of the ideal crystal, of fixed size, at 0 K, with no zero-point energy or spin–orbit coupling. The learned potential PET-OMat-S 1.0 proposed starting structures, and gives none of the values. r²SCAN relaxed them with quicker settings: a 2×2×2 k-mesh, a smearing of 0.2 eV, coarser grids, larger cores for a host's late metals, and plane waves that fade out around 390 eV. r²SCAN's energies are single points at those structures, on a 6×6×5 mesh (interpolated from a coarser one) with that cutoff at 570 eV and a search for lower electronic and magnetic states, and are extrapolated from a smearing of 0.1 eV to none. PBEsol, RPBE and optB86b-vdW gave single points on the coarse mesh, with spin only where r²SCAN has moments and with those structures stretched to each one's own lattice, and take r²SCAN's correction for the mesh.", "search": "The potential found 16 forms and tried 69 paths between them. r²SCAN then made 16 relaxations, screened the saddles that could matter by single points, and made 18 climbing-image elastic bands, from bent starts. No saddle's vibrations were calculated. The search allows one vacancy, within 5.1 Å of the guest, and at most one host atom on a wrong site, so it leaves out clusters of vacancies. This is diffusion through the perfect lattice, while in a real film grain boundaries are often much faster.", "definitions": "The migration barrier is the highest saddle of the lowest path found on which the guest can travel without end, over the defect's lowest form. The pair has to travel as a whole, so the vacancy must also get round the guest, or leave it and come back. A binding energy is positive where the two attract. The activation energies are the highest saddle over the lone guest on its site, with and without the cost of making the vacancy, and hold at low temperature while few guests are paired. But where a vacancy costs less than the binding energy, most guests on these sites are paired in equilibrium, so the one with equilibrium vacancies counts from the pair, and equals the migration barrier. Clusters aren't allowed for. A guest that prefers another sort of site has to pay that difference too. A removed host atom goes to a reservoir at either of two limits. Each is where the host meets that pure element (face-centred cubic Ir; diamond-cubic Si) or, if that comes first, where the other element's vacancies cost nothing. Each method has its own limits, which are named as in r²SCAN. These are outer bounds, which ignore antisites, the host's other compounds and any that the guest would form. A relaxation volume is by how much the defect would swell the crystal at a fixed shape (which the bulk modulus also assumes), and directions are on the conventional cell's three axes.", "known_errors": "Against measurements, the main method's activation energies with equilibrium vacancies, taken at a pure element's chemical potential or midway between the two and not at these records' narrower limits, were 51% off on average (2.25 eV, and at worst 101% too high, for Mo in MoSi₂) for 10 cases in TiC, ZrC, NbC, NiAl, MoSi₂, TiSi₂, CoSi₂ and TiN, and 9 were too high. That misses our mark for the values. The other functionals erred alike. The cell's size and the search's limits explain a part. The rest, which wasn't tested, is probably that real samples are off stoichiometry, and diffuse by clusters of defects or along boundaries. So diffusion in a real film may be many decades faster. The barrier wasn't checked apart from the other terms. In tests, a final mesh 1.6 times as dense moved 9 barriers by 0.01 eV on average (0.4% of their size, and 0.03 eV at most), and 21 vacancies' formation energies by 0.03 eV on average (1.4% of their size, and 0.13 eV at most). Cells of twice the size moved 14 barriers by 0.09 eV on average (3.0% of their size, and 0.39 eV at most), and 12 vacancies' formation energies by 0.07 eV on average (2.3% of their size, and 0.29 eV at most). VASP in our DFT code's place moved 7 barriers by 0.01 eV on average (0.3% of their size, and 0.02 eV at most), and 4 vacancies' formation energies by 0.01 eV on average (0.3% of their size, and 0.02 eV at most). The search can miss a lower path or form. Of 53 routes that a test searched again, twice as hard and with other potentials, 4 ended with a saddle or a resting form over 0.1 eV lower, and 2 with one that much higher, by up to 23% of the barrier. Binding energies are less sure in proportion. The denser mesh moved 7 of them by 0.03 eV on average (9% of their size, and 0.06 eV at most), and the larger cells moved 10 by 0.04 eV (10%, and 0.14 eV at most).", "doubts": ["Some of these results are doubtful; see the notes after them."], "host": {"name": "IrSi", "structure": "MnP type", "space_group": "Pnma (62)", "r²SCAN lattice constants, Å": [5.54, 3.259, 6.265], "r²SCAN bulk modulus, GPa": 242, "supercell": "96 sites, at least 11.61 Å from their images", "formation energy, eV per atom": {"r²SCAN": -0.73, "PBEsol": -0.73, "RPBE": -0.66, "optB86b-vdW": -0.65}, "r²SCAN mean Bader charges, e": {"Ir": -1.32, "Si": 1.32}, "r²SCAN chemical potentials, in eV from the pure elements'": {"Ir-rich": {"Ir": 0.0, "Si": -1.46}, "Si-rich": {"Ir": -1.46, "Si": 0.0}}}, "values": {"migration barrier, eV": {"r²SCAN": 2.89, "PBEsol": 2.92, "RPBE": 2.56, "optB86b-vdW": 2.65}, "vacancy's formation energy, eV": {"against pure Ir": {"r²SCAN": 1.83, "PBEsol": 1.8, "RPBE": 1.65, "optB86b-vdW": 1.65}, "Ir-rich": {"r²SCAN": 1.83, "PBEsol": 1.8, "RPBE": 1.65, "optB86b-vdW": 1.65}, "Si-rich": {"r²SCAN": 0.37, "PBEsol": 0.34, "RPBE": 0.32, "optB86b-vdW": 0.36}}, "activation energy with equilibrium vacancies, eV": {"Ir-rich": {"r²SCAN": 4.71, "PBEsol": 4.71, "RPBE": 4.2, "optB86b-vdW": 4.3}, "Si-rich": {"r²SCAN": 3.25, "PBEsol": 3.26, "RPBE": 2.87, "optB86b-vdW": 3.0}}, "binding energy of the lowest pair, eV": {"r²SCAN": 0.01, "PBEsol": 0.01, "RPBE": 0.01, "optB86b-vdW": 0.0}, "activation energy at a fixed concentration of vacancies, eV": {"r²SCAN": 2.88, "PBEsol": 2.91, "RPBE": 2.55, "optB86b-vdW": 2.65}, "r²SCAN binding energy of a pair 4.5 Å apart, partly with the quicker settings, eV": 0.0, "the path's highest hop that moves the guest": {"in which": "the guest moves 2.91 Å", "its top over the lowest pair, eV": {"r²SCAN": 2.61, "PBEsol": 2.75, "RPBE": 2.34, "optB86b-vdW": 2.37}}, "directions": "That barrier is for travel along [0 1 0] or any equivalent. A vacancy that goes further than 5.1 Å from the guest wasn't tried, and might open more directions at that barrier.", "migration barrier in all three dimensions (an upper bound), eV": {"r²SCAN": 3.05, "PBEsol": 3.11, "RPBE": 2.73, "optB86b-vdW": 2.75}, "agreement": "r²SCAN, PBEsol, RPBE and optB86b-vdW put the migration barrier from 2.56 to 2.92 eV, a spread of 12% of r²SCAN's value."}, "rates": {"about": "Each is log₁₀ of a rate in s⁻¹, as ν exp(−E/kT) with that functional's energy. ν is 3.2 THz, the frequency in a sine-shaped well of the limiting hop's r²SCAN height, length and mass. That leaves out the entropy and the number of equivalent hops, which can add two or more decades, and an error of 0.1 eV is 0.75 decades at 400 °C.", "one pair's passages over the highest saddle": {"100 °C": {"r²SCAN": -26.5, "PBEsol": -27.0, "RPBE": -22.0, "optB86b-vdW": -23.3}, "400 °C": {"r²SCAN": -9.1, "PBEsol": -9.4, "RPBE": -6.6, "optB86b-vdW": -7.3}, "800 °C": {"r²SCAN": -1.1, "PBEsol": -1.2, "RPBE": 0.5, "optB86b-vdW": 0.1}}}, "the lowest form, in r²SCAN": {"form": "The guest is on a site of Ir, 0.02 Å from its centre. Empty site: Ir (4.3 Å from the guest).", "guest's nearest atoms' distances, Å": {"Si": [2.38, 2.4, 2.43, 2.46, 2.53, 2.57], "Ir": [2.8, 2.82, 3.04, 3.05]}, "guest's Bader charge, e": -0.78, "guest's Bader volume, Å³": 16.4, "guest's moment, μB": 0.0, "relaxation volume, Å³": -4.7, "atoms around the guest (x y z from it, Å)": "Si -1.00 1.60 1.45; Si -0.99 -1.65 1.43; Si -1.75 -0.02 -1.68; Si 1.01 -0.07 2.25; Si 1.73 -1.65 -0.82; Si 1.77 1.64 -0.88; Ir -2.75 -0.03 0.56; Ir 2.76 -0.02 0.57; Ir 0.00 -1.63 -2.56; Ir 0.00 1.65 -2.56; Ir 0.01 3.24 0.00; Ir 0.14 -3.29 -0.05"}, "the highest saddle, in r²SCAN": {"on a hop in which": "an atom of Ir moves 2.63 Å", "guest's nearest atoms' distances, Å": {"Si": [2.39, 2.42, 2.42, 2.45, 2.52, 2.52], "Ir": [2.82, 2.83, 2.99]}, "guest's Bader charge, e": -0.82, "guest's Bader volume, Å³": 16.9, "guest's moment, μB": 0.0, "relaxation volume, Å³": -2.3, "atoms around the guest (x y z from it, Å)": "Si -1.08 -1.52 1.48; Si 1.68 1.74 -0.10; Si -1.74 0.11 -1.68; Si -0.98 1.73 1.43; Si 1.71 -1.62 -0.88; Si 0.99 0.06 2.32; Ir 2.74 -0.15 0.66; Ir -2.76 0.19 0.59; Ir -0.08 -1.62 -2.51; Ir -0.06 -3.17 0.04; Ir 1.44 1.71 -2.38; Ir 0.00 3.49 0.02"}, "path": {"about": "Energies here are r²SCAN's with the quicker settings, over form A, which is the lowest with the final ones. These hops can be repeated without end, and each round advances the guest by 1.63 Å along [0 1 0] on average.", "forms": {"A": {"energy, eV": 0.0, "form": "The guest is on a site of Ir, 0.02 Å from its centre. Empty site: Ir (4.3 Å from the guest)."}, "B": {"energy, eV": 0.0, "form": "The guest is on a site of Ir, 0.06 Å from its centre. Empty site: Ir (4.5 Å from the guest)."}, "C": {"energy, eV": 2.44, "form": "The guest is on a site of Ir, 0.11 Å from its centre. Empty or shared sites: Ir (4.4 Å from the guest), Ir (4.4 Å from the guest). An atom of Ir (2.9 Å from the guest) lies off the sites, 2.24 Å from an atom of Si."}, "D": {"energy, eV": 0.11, "form": "The guest is on a site of Ir, 0.08 Å from its centre. Empty site: Ir (3.0 Å from the guest)."}}, "hops": [{"from": "B", "to": "C", "in which": "an atom of Ir moves 2.07 Å", "top, eV": 2.81}, {"from": "C", "to": "B", "in which": "an atom of Ir moves 2.07 Å", "top, eV": 2.81}, {"from": "B", "to": "D", "in which": "an atom of Ir moves 2.63 Å", "top, eV": 2.89}, {"from": "D", "to": "D", "in which": "the guest moves 2.91 Å", "top, eV": 2.62}, {"from": "D", "to": "B", "in which": "an atom of Ir moves 2.63 Å", "top, eV": 2.89}]}, "notes_on_the_results": {"doubts": ["A host atom's hop limits the path, and atoms can take wrong sites well under its top. Cycles with two host atoms on wrong sites weren't tried, so the barrier is an upper bound."]}, "run_times": ["r²SCAN relaxation of the perfect supercell, in our DFT code (96 atoms): 40 s on 16 vCPUs (AMD EPYC).", "r²SCAN single points at the full cutoff, on the fine mesh with a search for lower electronic states, and on the coarse mesh, in our DFT code, 13 runs (95 to 96 atoms): 30 to 40 s each on one H100.", "single points in PBEsol, RPBE, optB86b-vdW, in our DFT code, 4 runs (95 to 96 atoms): 10 to 49 s each on one H100.", "relaxations of a reference crystal or molecule in each functional, in our DFT code, 8 runs (1 to 8 atoms): 8 to 105 s each on 8 vCPUs (AMD EPYC, Intel Xeon).", "a search for forms and paths with the learned potential PET-OMat-S 1.0, which only proposes structures (95 atoms): 368 s on 8 vCPUs (Intel Xeon).", "a stretch of the search for the lowest path, which is many r²SCAN relaxations and elastic bands, in our DFT code (95 atoms): 233 s on one H100.", "a search for single sites' forms with the learned potential PET-OMat-S 1.0, which only proposes structures, 2 runs (95 to 96 atoms): 57 to 237 s each on 4 vCPUs (AMD EPYC, Intel Xeon).", "r²SCAN relaxations of one site, in our DFT code, 2 runs (95 to 96 atoms): 61 to 137 s each on 8 vCPUs (AMD EPYC, AMD EPYC 9755)."]}